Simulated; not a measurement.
{"formula": "Mg6IrAg3", "space_group": "P2_1/m", "property": "relaxed structure and formation energy", "method": {"name": "r²SCAN", "program": "dft", "known_error": "On alloys and other crystals with few anions or none in our tests, it missed measured formation enthalpies by 0.05 eV per atom and volumes by 1.5% on average. Its competing phases and elements may have used any of our builds. Put on one zero, their energies agreed within 0.13 meV per atom in nine of ten, but about one magnetic run in fifty ended in another state."}, "notes": ["A learned potential took the relaxation's first steps, and DFT finished it. No distortion of lower symmetry was looked for, except any that an order of spins or orbitals brings, so the crystal may be unstable against one.", "The values with spin–orbit coupling rest on a further run, with no atom moved. All the others leave it out.", "The hull is built from a list of measured and predicted phases of these elements, in the same method. Most of those were relaxed by a learned potential and then loosely by DFT, which in a few left the potential's cell as it was.", "In our tests the cohesive energies of 22 transition metals missed by 0.4 eV per atom on average, and a compound carries its elements' errors in proportion.", "The states at the Fermi level are averaged over about 0.1 eV.", "A label such as Mg1 counts that element's sites, in the structure's order.", "The formation energy is relative to hcp Mg, fcc Ir and fcc Ag.", "Our list of phases has no other structure of this formula, so none was compared."], "structure": {"cell": {"a": 8.081, "b": 4.611, "c": 9.915, "beta": 105.59}, "sites": [["Mg", "2e", 0.0403, 0.25, 0.4015], ["Mg", "2e", 0.2771, 0.25, 0.995], ["Mg", "2e", 0.3571, 0.25, 0.2906], ["Mg", "2e", 0.4363, 0.25, 0.6065], ["Mg", "2e", 0.641, 0.25, 0.1743], ["Mg", "2e", 0.8545, 0.25, 0.8124], ["Ir", "2e", 0.5564, 0.25, 0.8843], ["Ag", "2e", 0.1495, 0.25, 0.7051], ["Ag", "2e", 0.7454, 0.25, 0.5073], ["Ag", "2e", 0.9506, 0.25, 0.1007]], "relaxed_in": "r²SCAN", "before_relaxation": {"source": "a calculated one from the Alexandria database", "space_group": "P2_1/m", "cell": {"a": 8.237, "b": 4.599, "c": 9.977, "beta": 104.81}, "sites": [["Mg", "2e", 0.041, 0.25, 0.4017], ["Mg", "2e", 0.2788, 0.25, 0.9947], ["Mg", "2e", 0.3575, 0.25, 0.2906], ["Mg", "2e", 0.437, 0.25, 0.6058], ["Mg", "2e", 0.6395, 0.25, 0.1743], ["Mg", "2e", 0.8551, 0.25, 0.8119], ["Ir", "2e", 0.5585, 0.25, 0.8831], ["Ag", "2e", 0.1499, 0.25, 0.7043], ["Ag", "2e", 0.7436, 0.25, 0.5058], ["Ag", "2e", 0.9496, 0.25, 0.102]]}}, "values": {"formation_energy_eV_per_atom": -0.221, "energy_above_hull_meV_per_atom": 46, "cohesive_energy_eV_per_atom": 2.82, "band_gap_eV": 0.0, "states_at_fermi_level_per_eV_per_atom": 0.29, "unenhanced_sommerfeld_coefficient_mJ_per_K2_per_mol_of_atoms": 0.69, "density_g_per_cm3": 6.18, "volume_Å3_per_atom": 17.79, "magnetic_order": "none", "formation_energy_with_spin_orbit_eV_per_atom": -0.215, "band_gap_with_spin_orbit_eV": 0.0, "states_at_fermi_level_with_spin_orbit_per_eV_per_atom": 0.3, "dimensions_of_bonding": 3, "is_polar": false, "nearest_neighbours_Å": {"Mg–Ir": 2.66, "Mg–Ag": 2.75, "Mg–Mg": 2.83}, "neighbours": {"Mg1": "7 Ag at 2.81 to 2.90 Å and 7 Mg at 3.04 to 3.40 Å", "Mg2 and Mg5": "3 Ir at 2.76 to 2.77 Å, 4 Ag at 2.78 to 3.18 Å and 7 Mg at 2.83 to 3.41 Å", "Mg3": "8 Mg at 2.83 to 3.04 Å, 2 Ir at 3.08 Å and 4 Ag (1 at 3.29, 2 at 3.30 and 1 at 3.32 Å)", "Mg4": "1 Ir at 2.66 Å, 4 Ag (1 at 2.75, 2 at 2.80 and 1 at 2.92 Å) and 6 Mg at 2.87 to 3.34 Å", "Mg6": "1 Ir at 2.69 Å, 5 Ag at 2.75 to 2.91 Å and 8 Mg (2 at 2.89 and 6 at 3.34 to 3.45 Å)", "Ir": "10 Mg at 2.66 to 3.08 Å", "Ag1": "8 Mg at 2.75 to 2.92 Å, 5 Ag (2 at 3.24, 1 at 3.33 and 2 at 3.38 Å) and 1 Ir at 3.29 Å", "Ag2": "11 Mg at 2.80 to 3.30 Å and 3 Ag (1 at 3.33 and 2 at 3.38 Å)", "Ag3": "9 Mg at 2.75 to 3.32 Å, 4 Ag (2 at 3.24 and 2 at 3.29 Å) and 1 Ir at 3.33 Å"}, "shortest_distances_of_other_pairs_Å": {"Ir–Ir": 3.54}, "lowest_mixture_of_other_formulas": [{"formula": "MgAg", "space_group": "Pm-3m", "share_of_atoms": 0.6, "formation_energy_eV_per_atom": -0.211, "structure_is_from": "the Materials Project"}, {"formula": "Mg3Ir", "space_group": "P6_3cm", "share_of_atoms": 0.4, "formation_energy_eV_per_atom": -0.35, "structure_is_from": "the Materials Project"}], "energy_above_that_mixture_meV_per_atom": 46}, "notes_on_the_results": {"notes": ["No lower state came from starting with parallel or opposed spins."]}, "run_times": {"relaxation_and_ground_state": ["The learned potential PET-MAD, first guess at the structure, which DFT may not use (20 atoms): 9 s on 4 vCPUs (AMD EPYC).", "r²SCAN single point (20 atoms, 32 k-points, spin-polarised): 46 s on 4 vCPUs (Intel Xeon).", "r²SCAN single point, 12 runs: from 10 s (20 atoms, 96 k-points, light settings) to 89 s (40 atoms, 48 k-points, spin-polarised, light settings) on 16 vCPUs, summing to 7.2 min.", "r²SCAN relaxation, 2 runs (20 atoms, 5 steps): 31 s (240 k-points) and 53 s (120 k-points) on 16 vCPUs (Intel Xeon).", "r²SCAN single point with band energies (20 atoms, 120 k-points, bands at 193 k-points): 51 s on 16 vCPUs (Intel Xeon).", "r²SCAN single point with density of states (20 atoms, 48 k-points, 384-point k-mesh for the density of states): 27 s on 16 vCPUs (Intel Xeon).", "r²SCAN+SOC single point with density of states (20 atoms, 48 k-points, 384-point k-mesh for the density of states): 1.8 min on 16 vCPUs (Intel Xeon).", "Together these used 3.2 vCPU-hours."]}}